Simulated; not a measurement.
{"formula": "Co5FeS8", "space_group": "F-43m", "property": "relaxed structure and formation energy", "method": {"name": "r²SCAN", "program": "dft", "known_error": "On compounds other than oxides and halides in our tests, it missed measured formation enthalpies by 0.06 eV per atom and volumes by 1.6% on average. Its competing phases and elements may have used one too. Put on one zero, their energies agreed within 0.13 meV per atom in nine of ten, but about one magnetic run in fifty ended in another state."}, "notes": ["A learned potential took the relaxation's first steps, and DFT finished it. No distortion of lower symmetry was looked for, except any that an order of spins or orbitals brings, so the crystal may be unstable against one.", "The hull is built from a list of measured and predicted phases of these elements, in the same method. Most of those were relaxed by a learned potential and then loosely by DFT, which in a few left the potential's cell as it was.", "In our tests the cohesive energies of 22 transition metals missed by 0.4 eV per atom on average, and a compound carries its elements' errors in proportion.", "A label such as Co1 counts that element's sites, in the structure's order.", "Our list of phases has no other structure of this formula, so none was compared.", "r²SCAN's large moments can open a gap in a chalcogenide or pnictide of Fe, Co or Ni that is really a metal, as FeSe is, though a real gap may also be over twice as wide.", "r²SCAN can choose the wrong magnetic order, or give one to a crystal that really has none."], "caution": "Some of these results are doubtful; see the notes after them.", "values": {"formation_energy_eV_per_atom": -0.532, "energy_above_hull_meV_per_atom": 11, "cohesive_energy_eV_per_atom": 4.24, "band_gap_eV": 0.06, "gap_is_direct": false, "least_direct_gap_eV": 0.32, "density_g_per_cm3": 4.73, "volume_Å3_per_atom": 15.24, "magnetic_order": "ferrimagnetic", "kind_of_order_is_decided_in_this_method": false, "net_moment_μB_per_formula_unit": 1.01, "dimensions_of_bonding": 3, "is_polar": false, "nearest_neighbours_Å": {"Co–S": 2.25, "Fe–S": 2.26}, "neighbours": {"Co1": "4 S at 2.25 Å [CoS₄ tetrahedron]", "Co2": "6 S at 2.26 Å [CoS₆ octahedron, angles 84 to 96°]", "Fe": "4 S at 2.26 Å [FeS₄ tetrahedron]", "S1": "3 Co at 2.26 Å and 1 Fe at 2.26 Å", "S2": "4 Co (1 at 2.25 and 3 at 2.26 Å)"}, "shortest_distances_of_other_pairs_Å": {"Co–Co": 3.35, "Co–Fe": 3.93}, "lowest_mixture_of_other_formulas": [{"formula": "Co3S4", "space_group": "Fd-3m", "share_of_atoms": 0.833, "formation_energy_eV_per_atom": -0.541, "structure_is_from": "the Materials Project"}, {"formula": "Fe4S5", "space_group": "P4/n", "share_of_atoms": 0.143, "formation_energy_eV_per_atom": -0.563, "structure_is_from": "Alexandria"}, {"formula": "FeS2", "space_group": "Pnnm", "share_of_atoms": 0.024, "formation_energy_eV_per_atom": -0.518, "structure_is_from": "the Materials Project"}], "energy_above_that_mixture_meV_per_atom": 11}, "structure": {"cell": {"a": 9.485}, "sites": [["Co", "4a", 0, 0, 0], ["Co", "16e", 0.625, 0.625, 0.625], ["Fe", "4c", 0.25, 0.25, 0.25], ["S", "16e", 0.3877, 0.3877, 0.3877], ["S", "16e", 0.863, 0.863, 0.863]], "relaxed_in": "r²SCAN", "before_relaxation": {"source": "a calculated one from the Alexandria database", "space_group": "F-43m", "cell": {"a": 9.324}, "sites": [["Co", "4a", 0, 0, 0], ["Co", "16e", 0.6262, 0.6262, 0.6262], ["Fe", "4c", 0.25, 0.25, 0.25], ["S", "16e", 0.383, 0.383, 0.383], ["S", "16e", 0.8676, 0.8676, 0.8676]]}}, "notes_on_the_results": {"notes": ["Through its 4 S, Co1 shares corners with 12 Co (Co–S–Co 121°). Through its 6 S, Co2 shares edges with 6 Co, and corners with 3 Co (Co–S–Co 121°) and 3 Fe. Through its 4 S, Fe shares corners with 12 Co.", "The formation energy is relative to ferromagnetic fcc Co (lower in r²SCAN than its usual form), ferromagnetic bcc Fe and orthorhombic S₈.", "The FeS₂ in the mixture lies 11 meV per atom below its usual form, which is in space group Pa-3 (COD 7700358).", "The relaxed crystal is itself among the listed phases, one built by analogy with a form of NiCo₅S₈.", "The magnetic order is undecided, since the states that were compared may fill their orbitals differently.", "A distortion to a lower symmetry strains the crystal by up to 0.3% and shifts atoms by up to 0.01 Å, which is averaged out in the structure that is given.", "The band gap runs from the top of the valence bands at L in the minority spin to the bottom of the conduction bands at a point near k = (1, 0.13, 0) in the other. The least direct gap within one spin lies at a point near k = (0.51, 0.51, 0.01). Here k is in the reciprocal axes of the conventional cell."]}, "run_times": {"relaxation_and_ground_state": ["The learned potential PET-OMat, first guess at the structure, which DFT may not use (14 atoms): 7 s on 4 vCPUs (Intel Xeon).", "r²SCAN single point, 12 runs (14 atoms): from 10 s (6×6×6 k-mesh, light settings) to 61 s (6×6×6 k-mesh, spin-polarised, light settings) on 4 vCPUs, summing to 6.8 min.", "r²SCAN single point, 9 runs (spin-polarised, light settings): from 10 s to 42 s (both of those: 14 atoms, 6×6×6 k-mesh) on 16 vCPUs (AMD EPYC), summing to 3.1 min.", "r²SCAN relaxation, 4 runs (14 atoms, 6×6×6 k-mesh, spin-polarised): from 31 s (2 steps) to 2.3 min (4 steps) on 16 vCPUs (AMD EPYC), summing to 4.7 min.", "r²SCAN single point, 21 runs (14 atoms, spin-polarised): from 25 s (5×5×5 k-mesh, light settings) to 4.3 min (6×6×6 k-mesh, light settings) on 4 vCPUs, summing to 30 min.", "r²SCAN single point, 3 runs (spin-polarised): from 50 s (14 atoms, 432 k-points) to 5.3 min (28 atoms, 108 k-points, light settings) on 16 vCPUs (AMD EPYC), summing to 7.1 min.", "r²SCAN relaxation, 4 runs (14 atoms, spin-polarised): from 14 s (192 k-points, 2 steps) to 21 s (5×5×5 k-mesh, 4 steps) on 16 vCPUs (AMD EPYC), summing to 70 s.", "r²SCAN single point with band energies, 3 runs (14 atoms, 432 k-points, spin-polarised): from 26 s (bands at 48 k-points) to 49 s (bands at 107 k-points) on 16 vCPUs (AMD EPYC), summing to 1.7 min.", "Together these used 7.2 vCPU-hours."]}}